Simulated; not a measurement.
{"material": "amorphous Zn₆₆In₂₉Si₅ oxide", "nominal_atomic_percent": {"In": 13.21, "O": 54.44, "Si": 2.28, "Zn": 30.07}, "how_its_cells_were_made": "The learned potential PET-MAD-S 1.6 cooled 6 melts of about 101 atoms (starting temperature 2700 to 3200 K) at 60 to 210 K/ps, with its pressure corrected to DFT's, to 45% of their starting temperature, and then to 300 K in a few ps. VASP, in r²SCAN+rVV10 without spin, then relaxed each glass's atoms and volume at 0 K. Springs kept the hot anions from pairing. So fast a quench leaves more disorder than a real glass has, and the composition may really crystallise or unmix.", "cells": 6, "density": {"method": "The volume that VASP's r²SCAN+rVV10 gave after the learned potential's quench.", "known_error": "It was 4% from the measured density (root mean square) in 45 oxide glasses and dense films.", "g_per_cm3": 5.86}, "thermal_conductivity": {"method": "Calculated by the harmonic theory of Allen and Feldman, in r²SCAN+rVV10 without spin, by our plane-wave PAW DFT code. That relaxed each cell's atoms again at its volume, to 0.003 eV/Å, and found its force constants by perturbation theory, at 500 eV and Γ. They were interpolated to 4×4×4 wavevectors, with the long-ranged forces of the Born charges. A mode's diffusivity sums its couplings to the others by the heat flux, and we gave that sum's delta function a Gaussian's standard deviation of 0.9 to 1 meV, which is four spacings of the lower half of the modes. The modes have Bose–Einstein statistics, and the structure is frozen at every temperature. Anharmonicity, the long free paths of sound waves, any electrons' heat and a film's interfaces are left out.", "known_error": "It usually reads low, and it failed its check on films. For about 55 bulk oxide glasses at room temperature, it gave a median 0.8 of the measured value, and 0.65 to 1.1 for eight in ten. About a quarter of those were measured as diffusivities, which we multiplied by our own heat capacities. For 19 oxide and nitride films the median was 0.8 too, but that range was 0.5 to 1.6, and it predicted the changes between one laboratory's films no better than assuming none. In–Zn and In–Ga–Zn oxides read 0.45 to 0.75, and no oxide of Hf or Zr could be checked. Other temperatures are nearly unchecked, and the cold values can be much lower still, as Si₃N₄'s was at 100 K.", "numerical_tests": "In tests on three to fourteen oxide cells each, other k-points, a higher cutoff or HSE06 moved the value at 300 K by under 2%. Twice the atoms moved Al₂O₃'s by 2%, and SiO₂'s by −1 ± 8%. VASP's force constants, with our own sum, agreed within 3% in two cells.", "cautions": ["Some of these results are doubtful; see the notes after them."], "at_300_k_w_per_m_k": 0.73, "its_standard_error_over_the_cells": 0.01, "by_cell_at_300_k_w_per_m_k": {"1": 0.725, "2": 0.706, "3": 0.793, "4": 0.728, "5": 0.698, "6": 0.731}, "thermal_diffusivity_at_300_k_mm2_per_s": 0.278, "by_temperature_w_per_m_k": {"100 K": 0.441, "150 K": 0.561, "200 K": 0.641, "250 K": 0.694, "300 K": 0.73, "400 K": 0.773, "500 K": 0.796, "600 K": 0.809}, "notes_on_the_results": {"cautions": ["In cell 6, the Bragg reflections are near or over our limit for a glass, so there may be some crystalline order."]}}, "minimum_thermal_conductivity": {"method": "Cahill and Pohl's formula, for comparison, with the speeds of sound from Voigt's averages of VASP's r²SCAN+rVV10 elastic constants. For those a learned potential proposed how the ions follow a strain.", "known_error": "For about 75 oxides and nitrides, the value at 300 K was a median 1.0 times the measured one, and 0.7 to 1.6 for eight in ten. Such cells' Young's moduli average about a fifth under the measured ones, so the speeds are probably a tenth low.", "longitudinal_and_transverse_speeds_km_per_s": [4.98, 2.46], "at_300_k_w_per_m_k": 0.92, "at_high_temperature_w_per_m_k": 1.0}, "thermodynamics": {"method": "Our harmonic sums over the same r²SCAN+rVV10 modes of our DFT code, at constant volume.", "known_error": "They weren't checked against measurements. They leave out anharmonicity, expansion, the glass transition and the configurational entropy.", "heat_capacity_j_per_g_k": {"100 K": 0.212, "150 K": 0.3, "200 K": 0.366, "250 K": 0.414, "300 K": 0.448, "400 K": 0.49, "500 K": 0.514, "600 K": 0.528}, "vibrational_entropy_at_300_k_j_per_k_and_mole_of_atoms": 23.0, "zero_point_energy_mev_per_atom": 60.7}, "vibrations": {"method": "Our sums over the same harmonic r²SCAN+rVV10 modes and Allen–Feldman diffusivities of our DFT code, with the cells pooled. A participation ratio is 1 where all atoms share a mode's energy equally.", "known_error": "They weren't checked against measurements. In four cells of various glasses, VASP's wavenumbers agreed within about 5 cm⁻¹ (root mean square). So small a cell describes the lowest band poorly, and overstates a localised mode's participation ratio.", "columns": ["per cent of the modes", "their mean diffusivity in mm²/s", "per cent of the conductivity at 300 K", "their mean participation ratio at Γ", "per cent of the infrared intensity at Γ, by the Born charges of every cell"], "by_wavenumber_per_cm": {"0 to 50": [2.2, 0.701, 6.9, 0.2, 0.3], "50 to 100": [11.0, 0.411, 20.3, 0.3, 1.3], "100 to 150": [13.6, 0.37, 22.2, 0.34, 1.8], "150 to 200": [9.8, 0.336, 14.1, 0.37, 3.9], "200 to 250": [8.3, 0.238, 8.2, 0.38, 4.8], "250 to 300": [6.4, 0.164, 4.2, 0.3, 7.4], "300 to 350": [5.9, 0.161, 3.5, 0.24, 12.1], "350 to 400": [6.2, 0.188, 4.1, 0.24, 14.9], "400 to 450": [6.7, 0.211, 4.6, 0.25, 14.7], "450 to 500": [6.7, 0.216, 4.3, 0.25, 12.6], "500 to 550": [6.6, 0.208, 3.8, 0.24, 7.2], "550 to 600": [6.6, 0.166, 2.8, 0.19, 4.5], "600 to 650": [4.5, 0.091, 0.9, 0.11, 2.5], "650 to 700": [2.1, 0.044, 0.2, 0.05, 1.6], "700 to 750": [0.3, 0.009, 0.0, 0.03, 0.3], "750 to 800": [0.3, 0.042, 0.0, 0.02, 0.8], "800 to 850": [0.7, 0.014, 0.0, 0.03, 1.3], "850 to 900": [0.8, 0.024, 0.0, 0.04, 2.2], "900 to 950": [0.8, 0.042, 0.0, 0.03, 3.7], "950 to 1000": [0.5, 0.04, 0.0, 0.03, 2.1]}}, "dielectric_response": {"method": "Perturbation theory in r²SCAN+rVV10 by our DFT code, on a shifted 2×2×2 mesh, with the ions' part from the harmonic modes at Γ. One soft mode can dominate that part in a cell, so these are medians over every cell.", "known_error": "These weren't themselves checked against measurements. In 356 oxide cells both constants were a median 2% above those of a method in VASP, whose static constant erred by about 25% against measured oxides. That one was 1.6 to 1.8 times too high for five of nine films with much La or Zr, and only 0.4 to 0.6 of the four highest measured constants, those of Nb₂O₅, SrTa₂O₆, LaLuO₃ and a bismuth borate.", "electronic_dielectric_constant": 4.28, "static_dielectric_constant": 14.0, "mean_born_charges_e": {"In": 3.17, "O": -2.06, "Si": 3.22, "Zn": 2.1}}, "notes_on_the_results": {"remarks": ["1 of the 6 melts showed Bragg peaks at first, and ended amorphous only when cooled again, faster."]}, "run_times": ["r²SCAN+rVV10 relaxation, perturbation theory with a field and Allen–Feldman sums in our DFT code, 6 runs (97 to 103 atoms): 565 to 844 s each on 16 vCPUs (AMD EPYC)."]}